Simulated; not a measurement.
{"formula": "Sc4TaCo5", "space_group": "P4/mmm", "property": "relaxed structure and formation energy", "method": {"name": "r²SCAN", "program": "dft", "known_error": "On magnetic metals in our tests, it missed measured formation enthalpies by 0.08 eV per atom and volumes by 2% on average. Its competing phases and elements may have used any of our builds. Put on one zero, their energies agreed within 0.13 meV per atom in nine of ten, but about one magnetic run in fifty ended in another state."}, "notes": ["A learned potential took the relaxation's first steps, and DFT finished it. No distortion of lower symmetry was looked for, except any that an order of spins or orbitals brings, so the crystal may be unstable against one.", "The values with spin–orbit coupling rest on a further run, with no atom moved and the spins started along c. All the others leave it out.", "The hull is built from a list of measured and predicted phases of these elements, in the same method. Most of those were relaxed by a learned potential and then loosely by DFT, which in a few left the potential's cell as it was.", "In our tests the cohesive energies of 22 transition metals missed by 0.4 eV per atom on average, and a compound carries its elements' errors in proportion.", "The states at the Fermi level are averaged over about 0.1 eV.", "A label such as Sc1 counts that element's sites, in the structure's order.", "The formation energy is relative to hcp Sc (ferromagnetic in r²SCAN, unlike the real metal; the moments lower that metal by about 40 meV per Sc atom), bcc Ta and ferromagnetic fcc Co (lower in r²SCAN than its usual form).", "Our list of phases has no other structure of this formula, so none was compared.", "r²SCAN puts the magnetic metals Cr, Fe and Co too low in energy beside many of their compounds, so one that has been made can seem unstable, most of all where that element is among its competing phases. In our tests, the formation energies of CoSb, Co₂P, Zr₂Co, HfCo₂, FeGe, FeSi and Cr₃Si lay about 0.1 to 0.2 eV per atom above measured ones, but those of Pt's alloys with Cr or Fe (CrPt₃, FePt, FePt₃ and Fe₃Pt) lay about as far below.", "r²SCAN can give a metal moments that are too large, or that the real one lacks, and can choose the wrong order."], "caution": "Some of these results are doubtful; see the notes after them.", "structure": {"cell": {"a": 3.119, "c": 15.793}, "sites": [["Sc", "2g", 0, 0, 0.2017], ["Sc", "2g", 0, 0, 0.4004], ["Ta", "1a", 0, 0, 0], ["Co", "1d", 0.5, 0.5, 0.5], ["Co", "2h", 0.5, 0.5, 0.0881], ["Co", "2h", 0.5, 0.5, 0.2979]], "relaxed_in": "r²SCAN", "before_relaxation": {"source": "a calculated one from the Alexandria database", "space_group": "P4/mmm", "cell": {"a": 3.117, "c": 15.618}, "sites": [["Sc", "2g", 0, 0, 0.2012], ["Sc", "2g", 0, 0, 0.4001], ["Ta", "1a", 0, 0, 0], ["Co", "1d", 0.5, 0.5, 0.5], ["Co", "2h", 0.5, 0.5, 0.0879], ["Co", "2h", 0.5, 0.5, 0.2969]]}}, "values": {"formation_energy_eV_per_atom": -0.291, "energy_above_hull_meV_per_atom": 16, "cohesive_energy_eV_per_atom": 5.06, "band_gap_eV": 0.0, "states_at_fermi_level_per_eV_per_atom": 0.4, "unenhanced_sommerfeld_coefficient_mJ_per_K2_per_mol_of_atoms": 0.95, "density_g_per_cm3": 7.09, "volume_Å3_per_atom": 15.36, "magnetic_order": "antiferromagnetic", "kind_of_order_is_decided_in_this_method": false, "net_moment_μB_per_formula_unit": 0.0, "formation_energy_with_spin_orbit_eV_per_atom": -0.293, "band_gap_with_spin_orbit_eV": 0.0, "states_at_fermi_level_with_spin_orbit_per_eV_per_atom": 0.39, "dimensions_of_bonding": 3, "is_polar": false, "nearest_neighbours_Å": {"Ta–Co": 2.61, "Sc–Co": 2.68}, "neighbours": {"Sc1": "8 Co (4 at 2.68 and 4 at 2.84 Å), 5 Sc (4 at 3.12 and 1 at 3.14 Å) and 1 Ta at 3.19 Å", "Sc2": "8 Co (4 at 2.71 and 4 at 2.73 Å) and 6 Sc (4 at 3.12, 1 at 3.14 and 1 at 3.15 Å)", "Ta": "8 Co at 2.61 Å, 4 Ta at 3.12 Å and 2 Sc at 3.19 Å", "Co1": "8 Sc at 2.71 Å and 6 Co (4 at 3.12 and 2 at 3.19 Å)", "Co2": "4 Ta at 2.61 Å, 5 Co (1 at 2.78 and 4 at 3.12 Å) and 4 Sc at 2.84 Å", "Co3": "8 Sc (4 at 2.68 and 4 at 2.73 Å) and 5 Co (4 at 3.12 and 1 at 3.19 Å)"}, "lowest_mixture_of_other_formulas": [{"formula": "Sc5TaCo6", "space_group": "Immm", "share_of_atoms": 0.8, "formation_energy_eV_per_atom": -0.309, "structure_is_from": "Alexandria"}, {"formula": "Sc2TaCo3", "space_group": "Cmmm", "share_of_atoms": 0.2, "formation_energy_eV_per_atom": -0.3, "structure_is_from": "Alexandria"}], "energy_above_that_mixture_meV_per_atom": 16}, "notes_on_the_results": {"notes": ["The relaxed crystal is itself among the listed phases, one from Alexandria.", "The magnetic order is undecided, since the lowest states are too close to rank with confidence."]}, "run_times": {"relaxation_and_ground_state": ["The learned potential PET-OMat, first guess at the structure, which DFT may not use (10 atoms): 12 s on 4 vCPUs (AMD EPYC).", "r²SCAN single point, 2 runs (10 atoms, spin-polarised): 20 s (64 k-points) and 61 s (324 k-points, light settings) on 4 vCPUs (AMD EPYC).", "r²SCAN relaxation, 6 runs (spin-polarised): from 12 s (10 atoms, 288 k-points, 5 steps) to 62 s (20 atoms, 288 k-points, 4 steps) on 16 vCPUs (AMD EPYC), summing to 3.6 min.", "r²SCAN single point, 16 runs (10 atoms): from 13 s (324 k-points, light settings) to 45 s (576 k-points, spin-polarised) on 4 vCPUs (AMD EPYC), summing to 7.0 min.", "r²SCAN single point, 22 runs (spin-polarised): from 10 s (20 atoms, 162 k-points, light settings) to 73 s (40 atoms, 128 k-points, light settings) on 16 vCPUs (AMD EPYC), summing to 9.9 min.", "r²SCAN single point with band energies (20 atoms, 288 k-points, bands at 120 k-points, spin-polarised): 70 s on 16 vCPUs (AMD EPYC).", "r²SCAN single point with density of states (20 atoms, 81 k-points, 648-point k-mesh for the density of states, spin-polarised): 29 s on 16 vCPUs (AMD EPYC).", "r²SCAN+SOC single point with density of states (20 atoms, 81 k-points, 648-point k-mesh for the density of states): 1.8 min on 16 vCPUs (AMD EPYC).", "Together these used 5.1 vCPU-hours."]}}